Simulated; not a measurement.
{"material": "amorphous Al₀.₆B₀.₄O₀.₉₁N₀.₃₉ on Ge", "family": "amorphous insulators on silicon, germanium and other cubic channels", "design": {"channel": "Ge", "host": "Al", "guest": "B", "share": 0.4, "nitrogen": 0.3}, "what": "band alignment of amorphous Al₀.₆B₀.₄O₀.₉₁N₀.₃₉ and Ge(001), as the mean of 10 stacks", "method": "A stack is periodic, with two abrupt interfaces on Ge(001), and has no native oxide, interlayer, hydrogen or fixed charge. The insulator has just enough extra anions to take the electrons of the faces' cut bonds. The insulator was melted and quenched between the faces by the learned potential PET-MAD, with every mass set to 25 u, under restraints that keep the channel whole, its back bonds free of anions, the anions apart and the film unpolarised. Then r²SCAN relaxed it for up to about eight steps at one k-point, with the channel's inner planes held, and lined up the two sides by the potentials at their atoms. The insulator's edges are medians over 6 cells of the glass alone, which PET-MAD quenched and r²SCAN relaxed. They are from PBE0 with 1/ε∞ of exact exchange, in one snapshot of PET-MAD's zero-point and 300 K vibrations. The channel's edges are HSE06's at r²SCAN's lattice, with the valence edge raised as spin–orbit coupling raises r²SCAN's. The code is our DFT code, but for the channel's lattice and spin–orbit shift and the glass's ε∞, which are VASP's. The optical permittivity is from r²SCAN in VASP.", "check_against_measurements": {"summary": "This method failed its check, against internal photoemission from one group on 12 channels and photoemission from seven groups on silicon. Between channels, a change in the insulator's conduction edge over the channel's valence edge was 0.68 eV off (root mean square), where 0.5 was allowed and predicting no change gives 0.70. A change of insulator was 0.69 eV off for electrons, against 0.64, and 0.87 for holes, against 0.92. Without silica, both were about twice as far off as predicting no change. Against internal photoemission, the conduction edges of insulators other than silica lay 0.5 eV too low on silicon, on average, and 0.5 eV too high on germanium. Barriers for holes were 0.7 eV too high on average, and Al₂O₃'s and HfO₂'s on silicon 0.9 to 2.3 eV too high. Nine of the alloy channels weren't compared, SiGe among them. The channel's gap, which the barrier for electrons subtracts, is unchecked, as are the density, the permittivity and the bonds.", "properties": {}}, "caveats": ["The potential feels no long-range field, and it sets where the ions near the interface end up, and so the interface's dipole. Melting eight pairs again in r²SCAN moved their mean barriers by up to 0.7 eV, and the standard errors leave that out.", "A stack has a gap if r²SCAN gives it over 0.3 eV at its one k-point. The others are averaged in, and the mean is unsound if they are the majority.", "By our own rule, a cell is partly crystallised if its cations' strongest Bragg peak is over half a perfect crystal's. Glassy ones have 0.15 to 0.4 of it, and some lie between.", "The hybrid's gaps of these glasses can miss those of real films by about 2 eV either way. Silica's is 9.9 eV against a measured 8.9 (Afanas'ev and Stesmans, 2000)."], "against_photoemission": "This very pair wasn't compared. In the check's Al₂O₃ on Ge, the insulator's conduction edge over the channel's valence edge is 0.58 eV above one group's measured value, and the barrier for holes is 0.48 eV above what follows from that group's gap of the insulator. Nitrogen moves the valence edge, and this design may miss by another amount.", "percent_of_stacks_with_a_gap": 0.0, "channel_gap_ev": 0.618, "values": {"electron_barrier_ev": null, "hole_barrier_ev": null, "insulator_gap_ev": 6.422, "density_g_cm3": 2.408, "optical_permittivity": 2.725}, "standard_errors_of_sampling": {"electron_barrier_ev": 0.109, "hole_barrier_ev": 0.142, "insulator_gap_ev": 0.156, "density_g_cm3": 0.019, "optical_permittivity": 0.026}, "standard_deviation_between_stacks_ev": 0.283, "with_the_glass_edges_from": {"r2scan": {"electron_barrier_ev": null, "hole_barrier_ev": null}, "hse06": {"electron_barrier_ev": null, "hole_barrier_ev": null}, "dielectric_dependent_pbe0_at_rest": {"electron_barrier_ev": null, "hole_barrier_ev": null}}, "partly_crystallised_but_counted_with_the_rest": {"stacks": "0 of 10", "cells_of_the_glass": "0 of 6"}, "definitions": "The barrier for holes is the channel's valence edge less the insulator's, and that for electrons is the insulator's conduction edge less the channel's. By our own rule, the glass's valence edge passes over one filled level for every 20 anions, which in oxides usually puts it 0.2 to 0.7 eV under the highest, and with nitrogen can put it further. Its conduction edge passes over up to as many empty levels that are spread over fewer than ten atoms.", "notes_on_the_results": {"why_null": "Most of this design's stacks have no gap, so charge can cross their interfaces and pin the line-up. The mean barriers are left null, as are those of each stack with no gap."}, "run_times": ["r²SCAN and HSE06 on the channel's crystal in our DFT code (8 atoms): 44 s on 16 vCPUs (Intel Xeon).", "melt, quench and vibrations of the glass with PET-MAD, 6 runs (138 atoms): 2,844 to 3,070 s each on 4 vCPUs (AMD EPYC).", "r²SCAN relaxation of the glass in our DFT code, 6 runs (138 atoms): 166 to 634 s each on 16 vCPUs (AMD EPYC, Intel Xeon).", "levels of the glass in our DFT code, once with HSE06 and twice with dielectric-dependent PBE0, 6 runs (138 atoms): 172 to 246 s each on 16 vCPUs (AMD EPYC, Intel Xeon).", "melt and quench of the insulator on the channel with PET-MAD, 10 runs (268 atoms): 653 to 1,098 s each on 16 vCPUs (Intel Xeon).", "r²SCAN relaxation of the stack in our DFT code, 10 runs (268 atoms): 313 to 1,030 s each on 16 vCPUs (AMD EPYC, Intel Xeon)."]}